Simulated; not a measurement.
{"formula": "TiAu6In2", "space_group": "C2/m", "property": "Mössbauer parameters", "of": {"nucleus": "197Au"}, "method": {"name": "r²SCAN", "program": "dft", "known_error": "Those of linear gold(I) were 11 to 38% too small, and those of square-planar gold(III) up to 1.9 mm/s off, most of all where the measured one is near zero."}, "notes": ["Spin–orbit coupling is left out, which can move the gradients at and beside Au and In. In our tests it moved some heavy elements' by next to nothing, and Bi's in Bi₂Se₃ by over half.", "The line was fitted to shifts from −1.47 to +2.45 mm/s, so one outside that range may be further off."], "caution": "The crystal's structure or ground state is in some doubt; see the notes after the results.", "values": {"sites": {"Au1": {"isomer_shift_mm_per_s": null, "quadrupole_splitting_mm_per_s": -1.69, "Vzz_1e21_V_per_m2": -14.5, "asymmetry": 0.8, "Vzz_axis": "along its bonds to Au and Ti"}, "Au2": {"isomer_shift_mm_per_s": null, "quadrupole_splitting_mm_per_s": 1.52, "Vzz_1e21_V_per_m2": 13.2, "asymmetry": 0.74, "Vzz_axis": "at 85° to its shortest bond (to Au)"}}}, "structure": {"cell": {"a": 4.982, "b": 15.602, "c": 4.928, "beta": 119.87}, "sites": [["Ti", "2a", 0, 0, 0], ["Au", "4i", 0.3326, 0, 0.6663], ["Au", "8j", 0.1747, 0.3386, 0.8369], ["In", "4h", 0, 0.1637, 0.5]], "relaxed_in": "r²SCAN", "starting_structure": "a calculated one from the Alexandria database"}, "ground_state": {"method": "r²SCAN", "program": "dft", "energy_above_hull_meV_per_atom": 74, "magnetic_order": "none"}, "notes_on_the_results": {"notes": ["The parameters are for atoms at rest. Velocities are for the γ ray of 77.3 keV. The splitting has the sign of eQVzz, for the ground level's tabulated quadrupole moment Q of +547 mb (Stone, IAEA, INDC(NDS)-0833, 2021). A site's number counts its element's sites in the structure's order.", "At Au1 the isomer shift comes out as +2.93 mm/s.", "At Au2 the isomer shift comes out as +1.69 mm/s.", "By Löwdin's projections in the DFT code, Au1's d orbitals hold 9.64 electrons, and dxy + dx²−y² − (dxz + dyz)/2 − dz² is +0.04, with z along the axis of Vzz; Au2's d orbitals hold 9.69 electrons, and dxy + dx²−y² − (dxz + dyz)/2 − dz² is −0.01, with z along the axis of Vzz. These counts move charge from anions to cations, so they compare only between sites with like neighbours, and to about 0.03 electron. A positive imbalance makes Vzz more positive, but uneven p orbitals, which aren't counted, often outweigh it.", "The isomer shift is against a source in Pt, from the density at the nucleus by a straight line that is fitted to the measured shifts of 12 sites. It misses those by nearly a fifth of their range, so the shift isn't given as a value.", "The remaining notes are on the crystal's structure and ground state.", "In the search of magnetic orders, one start in a larger cell ended lower, in a structure of lower symmetry."]}, "run_times": {"this_property": ["r²SCAN single point with electric field gradients (9 atoms, 2,400 k-points): 1.7 min on 16 vCPUs (Intel Xeon).", "r²SCAN single point with electric field gradients on a coarser k-mesh as a check (9 atoms, 1,200 k-points): 1.8 min on 4 vCPUs (Intel Xeon).", "r²SCAN single point (9 atoms, 600 k-points): 12 s on 16 vCPUs (AMD EPYC).", "Together these used 37 vCPU-minutes."]}}